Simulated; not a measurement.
{"formula": "Zr2VNi9", "space_group": "P4/mmm", "property": "electric field gradients and quadrupole couplings", "method": {"name": "r²SCAN", "program": "our DFT code", "known_error": "In our tests on 74 crystals, none a known magnet or with a U, 83 quadrupole couplings lay typically 10% from the measured ones, but small ones can be far off, and in four salts with nearly degenerate d orbitals Fe's Mössbauer splittings were mostly 1.6 to 3 times too large."}, "notes": ["The gradients are for atoms at rest. Vzz is the tensor's principal value of largest size. A coupling is the size of eQVzz/h, for the isotope's tabulated quadrupole moment Q (Stone, IAEA, INDC(NDS)-0833, 2021). A site's number counts its element's sites in the structure's order.", "The gradient at Ni1, Ni2, Ni3 and Ni4 is less sure than the known error says. In our repeats of gradients over 0.3 × 10²¹ V/m² that passed our other checks, our DFT code's and VASP's sizes differed by over a quarter at 17 of 48 sites of Ni and 12 of 44 of Ir, against 4% of all others.", "The gradients are those of the magnetic state, whose order, uneven filling of the orbitals or slight distortion can give a site a gradient or an asymmetry that the structure's symmetry forbids. Where it makes a site's atoms differ, the largest is given. An NQR line leaves out the hyperfine field of that order, which would split it.", "The remaining notes are on the crystal's structure and ground state.", "r²SCAN can give a metal moments that are too large, or that the real one lacks, and can choose the wrong order."], "caution": "Some of these results are doubtful; see the notes after them.", "values": {"sites": {"Zr": {"Vzz_1e21_V_per_m2": 0.01}, "V": {"Vzz_1e21_V_per_m2": -1.74, "asymmetry": 0.0, "Vzz_axis": "along c", "isotope": "51V", "quadrupole_coupling_size_MHz": 2.19, "highest_NQR_line_MHz": 0.468}, "Ni1": {"Vzz_1e21_V_per_m2": -2.31, "asymmetry": 0.0, "isotope": "61Ni", "quadrupole_coupling_size_MHz": 9.05, "highest_NQR_line_MHz": 4.52}, "Ni2": {"Vzz_1e21_V_per_m2": -3.55, "asymmetry": 0.35, "isotope": "61Ni", "quadrupole_coupling_size_MHz": 13.9, "highest_NQR_line_MHz": 7.09}, "Ni3": {"Vzz_1e21_V_per_m2": -4.2, "asymmetry": 0.0, "isotope": "61Ni", "quadrupole_coupling_size_MHz": 16.5, "highest_NQR_line_MHz": 8.23}, "Ni4": {"Vzz_1e21_V_per_m2": -2.82, "asymmetry": 0.14, "isotope": "61Ni", "quadrupole_coupling_size_MHz": 11.1, "highest_NQR_line_MHz": 5.55}}}, "structure": {"cell": {"a": 3.665, "c": 10.929}, "sites": [["Zr", "2g", 0, 0, 0.3274], ["V", "1a", 0, 0, 0], ["Ni", "1c", 0.5, 0.5, 0], ["Ni", "2e", 0, 0.5, 0.5], ["Ni", "2h", 0.5, 0.5, 0.3281], ["Ni", "4i", 0, 0.5, 0.1554]], "relaxed_in": "r²SCAN", "starting_structure": "a calculated one from the Alexandria database"}, "ground_state": {"method": "r²SCAN", "program": "our DFT code", "energy_above_hull_meV_per_atom": 68, "magnetic_order": "ferromagnetic", "kind_of_order_is_decided_in_this_method": false}, "notes_on_the_results": {"notes": ["By Löwdin's projections, V's d orbitals hold 3.91 electrons, and dxy + dx²−y² − (dxz + dyz)/2 − dz² is −0.12, with z along the axis of Vzz. These counts move charge from anions to cations, so they compare only between sites with like neighbours, and to about 0.03 electron. A positive imbalance makes Vzz more positive, but uneven p orbitals, which aren't counted, often outweigh it.", "At Zr, Ni1, Ni2, Ni3 and Ni4, a coarser mesh of k-points may change the gradient by up to a quarter, or by 0.04 × 10²¹ V/m² where it is small.", "At Zr the asymmetry comes out as 0.00, and 91Zr's coupling and highest NQR line as 0.052 and 0.016 MHz. Only Vzz is given as a value, and it shows only that the gradient is near zero, since in a metal so small a one may be mostly the k-mesh's noise.", "The remaining notes are on the crystal's structure and ground state.", "The magnetic order is undecided, since the lowest states are too close to rank with confidence."]}, "run_times": {"this_property": ["Our DFT code, r²SCAN single point with electric field gradients, 2 runs (12 atoms, spin-polarised): 36 s (588 k-points) and 3.0 min (1,152 k-points) on 16 vCPUs.", "Our DFT code, r²SCAN single point (12 atoms, 800 k-points, spin-polarised): 1.7 min on 16 vCPUs (Intel Xeon).", "Together these used 85 vCPU-minutes."]}}